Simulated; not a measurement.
{"formula": "FeBr3", "space_group": "R-3", "property": "dielectric response", "method": {"name": "r²SCAN+U+rVV10 (U = 2.5 eV on Fe) finite displacements for the vibrations and the Born charges, by forces and Berry phases, and HSE06 perturbation theory for the electronic permittivity, at 0 K, in its magnetic order", "program": "dft", "known_error": "In our tests of this method on magnetic insulators in which HSE06 gave a value, most of them with a U, the electronic permittivity was typically 5% from the measured one (12 crystals, whose mean errors reached 10%), and the static one typically 7% (15, many measured at room temperature, whose mean errors reached 21%), but no tested crystal was made of layers or chains."}, "notes": ["Perturbation theory here doesn't take r²SCAN with spin, so the electronic permittivity is HSE06's, on the same structure.", "The indices and the reflectance, at normal incidence, hold well below the gap and above the vibrations, and the polarisability is by Clausius and Mossotti's relation. A single permittivity is a mean over directions, and the single index and the reflectance follow from the mean electronic permittivity. The principal indices are listed lowest first, and the birefringence is their spread.", "Tensors have x along a and y in the plane of a and b, and a Born tensor is that of the atom at its site's listed position, with a row for each direction of the field.", "The listed frequencies are harmonic, at Γ and transverse, with each degenerate set given once. Stability away from Γ wasn't calculated.", "The remaining notes are on the crystal's structure and ground state.", "In our tests on five chlorides and bromides, the gap in r²SCAN with a U was up to 1.5 eV too narrow.", "r²SCAN+U+rVV10 can choose the wrong magnetic order, or give one to a crystal that really has none."], "structure": {"cell": {"a": 6.43, "c": 18.416}, "sites": [["Fe", "6c", 0, 0, 0.1664], ["Br", "18f", 0.0009, 0.3529, 0.4202]], "relaxed_in": "r²SCAN+U+rVV10 (U = 2.5 eV on Fe)", "starting_structure": "a calculated one from the Materials Project"}, "values": {"static_permittivity": 9.1, "electronic_permittivity": 5.05, "ionic_permittivity": 4.06, "refractive_index": 2.25, "principal_refractive_indices": [2.014, 2.354, 2.354], "birefringence": 0.34, "reflectance_below_the_gap": 0.147, "electronic_polarisability_Å3_per_formula_unit": 15.1, "static_permittivity_tensor": [[11.4, 0, 0], [0, 11.4, 0], [0, 0, 4.5]], "electronic_permittivity_tensor": [[5.54, 0, 0], [0, 5.54, 0], [0, 0, 4.05]], "born_charges_e": [{"site": "Fe", "mean": 3.1, "tensor": [[3.81, 0, 0], [0, 3.81, 0], [0, 0, 1.67]]}, {"site": "Br", "mean": -1.03, "tensor": [[-1.62, -0.58, 0.15], [-0.58, -0.92, -0.2], [0.16, -0.23, -0.56]]}], "infrared_active_frequencies_cm-1": [77, 98, 136, 175, 183, 255], "permittivity_that_each_adds": [0.0, 1.0, 0.4, 0.0, 2.51, 0.15], "other_optical_frequencies_cm-1": [65, 92, 95, 116, 125, 173, 178, 229], "highest_polar_longitudinal_frequency_cm-1": 269}, "ground_state": {"method": "r²SCAN+U+rVV10", "program": "dft", "energy_above_hull_meV_per_atom": 0, "magnetic_order": "antiferromagnetic"}, "notes_on_the_results": {"notes": ["Of the 4.06 that the ions add to the mean permittivity, 2.51 comes from the vibration at 183 cm⁻¹ (kinetic energy 65% Fe and 35% Br), 1.00 from that at 98 cm⁻¹ (85% Br and 15% Fe) and 0.40 from that at 136 cm⁻¹ (99% Br). The polar vibrations' mean frequency, weighted by what each adds and taken over inverse squares, is 142 cm⁻¹.", "The lowest optical vibration's kinetic energy is 100% Br, and the highest one's 77% Fe and 23% Br.", "The structure's symmetry forbids piezoelectricity.", "For comparison, the crystal was relaxed again and calculated wholly in PBEsol, with a U of 3.5 eV on Fe, without dispersion forces. Its volume there is 2.7% larger. Its gap on the k-mesh is then 1.27 eV. That gives a mean electronic permittivity of 5.98 and a static one of 10.3, with the lowest vibration at 56 cm⁻¹. That relaxation, and any run in PBEsol with phonons or Berry phases, count in this record's times, but not in its values."]}, "run_times": {"this_property": ["r²SCAN+U+rVV10 finite-difference Γ-point phonons with their ground state (16 atoms, 49 k-points, spin-polarised): 1.7 min on 16 vCPUs (AMD EPYC).", "r²SCAN+U+rVV10 single point with Berry-phase polarisation, 9 runs (16 atoms, 5×5×5 k-mesh, spin-polarised): 13 to 48 s each on 16 vCPUs (AMD EPYC), summing to 5.5 min.", "HSE06 single point (16 atoms, 16 k-points, spin-polarised): 39 s on 16 vCPUs (AMD EPYC).", "HSE06 DFPT permittivity and Born charges with their ground state (16 atoms, 16 k-points, further k-points of its own for the field's response, spin-polarised): 4.6 min on 32 vCPUs (AMD EPYC).", "PBEsol+U single point (16 atoms, 25 k-points, spin-polarised): 10 s on 4 vCPUs (AMD EPYC).", "PBEsol+U relaxation, 2 runs (16 atoms, spin-polarised): 9 s (98 k-points, 2 steps) and 13 s (25 k-points, 7 steps) on 16 vCPUs (AMD EPYC).", "PBEsol+U single point with band energies, 2 runs (16 atoms, 98 k-points, spin-polarised): 13 s (bands at 28 k-points) and 16 s (bands at 51 k-points) on 16 vCPUs (AMD EPYC).", "PBEsol+U DFPT Γ-point phonons, permittivity and Born charges with their ground state (16 atoms, 50 k-points, further k-points of its own for the field's response, spin-polarised): 89 s on 16 vCPUs (AMD EPYC).", "Together these used 5.2 vCPU-hours."]}}